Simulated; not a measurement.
{"formula": "Cu2ZnO4", "space_group": "I4_1/amd", "property": "phonon spectrum", "method": {"name": "harmonic phonons by finite displacements in r²SCAN", "program": "The DFT code for the forces and phonopy 4.13 for the interpolation, with our own scripts for the force constants and sums", "known_error": "In our tests of r²SCAN on insulators without moments, the highest optical frequency at Γ, without any longitudinal shift, was typically 1.3% from the measured one (91 crystals) and the entropy at 298 K 1.2% (62), with nine in ten within about 6 and 4%, but one soft polar mode was 30% too low."}, "notes": ["The force constants are from frozen waves at 4 distinct wavevectors, on a superlattice that is at least 10 Å across.", "The LO–TO splitting is from Born charges and ε∞ found by perturbation theory with r²SCAN.", "The optical frequencies at Γ are without the shift of the longitudinal modes.", "The sums over the modes are given whether or not the crystal survives to each temperature, and leave out anharmonicity and thermal expansion.", "An instability between the calculated wavevectors could be missed, as could a weak one to a uniform strain.", "The Debye temperature is that of a Debye spectrum with the same mean frequency, and can lie far from the usual one, which rests on the sound waves.", "The dispersion's lines are in the reciprocal axes of the conventional cell, and run from Γ up to the wave that doubles the primitive cell. A point with * is interpolated, which is least sure for the lowest branches, and can make a real mode imaginary. At ζ = 0 the longitudinal modes have their shift for that direction.", "Wavevectors q are in the reciprocal axes of the conventional cell.", "The remaining notes are on the crystal's structure and ground state.", "The gap of an oxide of Zn, Cd, In or tetravalent Sn in r²SCAN is often half the real one."], "values": {"has_imaginary_modes": false, "highest_frequency_cm-1": 723, "optical_frequencies_at_gamma_cm-1": [89, 89, 133, 141, 141, 159, 161, 161, 187, 204, 204, 255, 263, 263, 264, 275, 329, 332, 360, 360, 372, 403, 431, 484, 484, 520, 520, 596, 597, 597, 615, 621, 621, 654, 670, 671, 686, 686, 696], "highest_longitudinal_frequency_at_gamma_cm-1": 707, "frequencies_at_zone_boundary_cm-1": {"q = (1/2, 0, 1/2)": [60, 79, 89, 99, 103, 104, 154, 165, 169, 169, 183, 183, 188, 199, 265, 267, 277, 286, 290, 320, 326, 327, 354, 356, 379, 414, 490, 540, 542, 562, 585, 608, 616, 618, 626, 627, 633, 640, 642, 681, 690, 723], "q = (0, 0, 1)": [64, 64, 71, 71, 104, 104, 126, 126, 176, 176, 179, 179, 200, 200, 266, 266, 266, 266, 290, 290, 362, 362, 370, 370, 433, 433, 483, 483, 522, 522, 593, 593, 606, 606, 623, 623, 661, 661, 686, 686, 690, 690], "q = (1/2, 1/2, 0)": [98, 98, 116, 116, 118, 118, 175, 175, 178, 178, 196, 196, 200, 200, 256, 256, 266, 266, 314, 314, 318, 318, 358, 358, 358, 358, 550, 550, 555, 555, 611, 611, 622, 622, 635, 635, 642, 642, 654, 654, 658, 658]}, "dispersion_cm-1": {"(ζ, 0, 0)": {"ζ = 0": [0, 0, 0, 89, 92, 133, 141, 141, 159, 161, 163, 187, 204, 214, 255, 263, 263, 264, 275, 329, 332, 360, 361, 372, 403, 431, 484, 484, 520, 520, 596, 597, 597, 615, 621, 654, 668, 670, 671, 686, 696, 707], "ζ = 1/2*": [60, 84, 88, 96, 102, 104, 153, 164, 169, 170, 183, 183, 188, 199, 263, 268, 276, 286, 289, 326, 326, 329, 336, 364, 379, 414, 490, 540, 542, 562, 585, 609, 614, 620, 626, 627, 633, 640, 642, 682, 689, 723], "ζ = 1": [64, 64, 71, 71, 104, 104, 126, 126, 176, 176, 179, 179, 200, 200, 266, 266, 266, 266, 290, 290, 362, 362, 370, 370, 433, 433, 483, 483, 522, 522, 593, 593, 606, 606, 623, 623, 661, 661, 686, 686, 690, 690]}, "(ζ, ζ, 0)": {"ζ = 0": [0, 0, 0, 89, 92, 133, 141, 141, 159, 161, 163, 187, 204, 214, 255, 263, 263, 264, 275, 329, 332, 360, 361, 372, 403, 431, 484, 484, 520, 520, 596, 597, 597, 615, 621, 654, 668, 670, 671, 686, 696, 707], "ζ = 1/4*": [57, 80, 103, 111, 114, 127, 147, 150, 169, 172, 185, 189, 193, 202, 216, 234, 294, 296, 310, 310, 314, 344, 349, 368, 372, 404, 508, 509, 546, 566, 592, 602, 609, 611, 625, 639, 645, 660, 663, 675, 676, 705], "ζ = 1/2": [98, 98, 116, 116, 118, 118, 175, 175, 178, 178, 196, 196, 200, 200, 256, 256, 266, 266, 314, 314, 318, 318, 358, 358, 358, 358, 550, 550, 555, 555, 611, 611, 622, 622, 635, 635, 642, 642, 654, 654, 658, 658]}, "(0, 0, ζ)": {"ζ = 0": [0, 0, 0, 89, 89, 133, 141, 141, 159, 161, 161, 187, 204, 204, 255, 263, 263, 264, 275, 332, 360, 360, 362, 372, 428, 431, 484, 484, 520, 520, 596, 597, 597, 615, 621, 621, 654, 670, 680, 686, 686, 696], "ζ = 1/2*": [36, 36, 58, 86, 86, 130, 133, 133, 164, 169, 169, 185, 202, 202, 258, 265, 265, 269, 273, 319, 361, 361, 365, 372, 431, 432, 483, 484, 521, 521, 595, 595, 599, 612, 622, 622, 656, 667, 684, 686, 686, 694], "ζ = 1": [64, 64, 71, 71, 104, 104, 126, 126, 176, 176, 179, 179, 200, 200, 266, 266, 266, 266, 290, 290, 362, 362, 370, 370, 433, 433, 483, 483, 522, 522, 593, 593, 606, 606, 623, 623, 661, 661, 686, 686, 690, 690]}}, "density_of_states": {"bin_width_cm-1": 40, "percent_of_modes": [0, 3, 9, 6, 14, 4, 3, 8, 8, 4, 2, 0, 3, 5, 5, 12, 9, 4, 0]}, "mean_frequency_cm-1": 372, "mean_frequency_by_element_cm-1": {"Cu": 281, "Zn": 177, "O": 467}, "debye_temperature_of_the_mean_frequency_K": 714, "widest_gap_cm-1": 50, "branch_groups": [{"branches": 26, "range_cm-1": [0, 433], "kinetic_energy_percent": {"O": 39, "Cu": 38, "Zn": 23}}, {"branches": 16, "range_cm-1": [483, 723], "kinetic_energy_percent": {"O": 86, "Cu": 13}}], "zero_point_energy_meV_per_atom": 69.3, "vibrational_free_energy_meV_per_atom": {"50 K": 69, "100 K": 68, "200 K": 59, "298 K": 43, "600 K": -42, "1000 K": -209}, "vibrational_entropy_J_per_K_mol_atoms": {"50 K": 1.3, "100 K": 4.8, "200 K": 12.4, "298 K": 19.1, "600 K": 33.8, "1000 K": 45.9}, "isochoric_heat_capacity_J_per_K_mol_atoms": {"50 K": 2.9, "100 K": 7.7, "200 K": 14.6, "298 K": 18.6, "600 K": 23.0, "1000 K": 24.2}, "isochoric_specific_heat_at_298_K_J_per_g_K": 0.508, "mean_on_site_force_constant_N_per_m": {"Cu": 429, "Zn": 157, "O": 237}, "rms_displacement_along_one_axis_at_298_K_Å": {"Cu": 0.076, "Zn": 0.087, "O": 0.088}, "rms_displacement_along_one_axis_at_0_K_Å": {"Cu": 0.038, "Zn": 0.043, "O": 0.055}, "rms_displacement_by_axis_at_298_K_Å": {"Cu": {"c": 0.09, "perpendicular to c": 0.068}, "Zn": {"c": 0.09, "perpendicular to c": 0.086}, "O": {"c": 0.106, "perpendicular to c": 0.077}}}, "structure": {"origin_choice": 2, "cell": {"a": 5.405, "c": 10.469}, "sites": [["Cu", "8c", 0, 0, 0], ["Zn", "4b", 0, 0.25, 0.375], ["O", "16h", 0, 0.0223, 0.7486]], "relaxed_in": "r²SCAN", "starting_structure": "a calculated one from the Materials Project"}, "ground_state": {"method": "r²SCAN", "program": "dft", "energy_above_hull_meV_per_atom": 36, "magnetic_order": "none"}, "notes_on_the_results": {"notes": ["The zone's boundary is listed only where a wave doubles the cell. The softest mode there has 67% of its kinetic energy on Cu and 32% on O, and moves the atoms mostly perpendicular to c.", "The remaining notes are on the crystal's structure and ground state.", "The crystal lies 36 meV per atom above another structure of this formula, one from the Materials Project in space group Fd-3m."]}, "run_times": {"this_property": ["r²SCAN single point (14 atoms, 8×8×8 k-mesh): 15 s on 4 vCPUs (AMD EPYC).", "r²SCAN single point, 34 runs: from 23 s (14 atoms, 8×8×8 k-mesh) to 1.9 min (28 atoms, 256 k-points) on 16 vCPUs, summing to 34 min.", "r²SCAN DFPT permittivity and Born charges with their ground state (14 atoms, 147 k-points, further k-points of its own for the field's response): 36 s on 4 vCPUs (AMD EPYC 9R45).", "phonopy, phonon spectrum and thermal properties from given force constants (14 atoms): 12 s on 4 vCPUs (Intel Xeon).", "phonopy, phonon density of states from given force constants (14 atoms): 6 s on 4 vCPUs (Intel Xeon).", "phonopy, phonon dispersion from given force constants (14 atoms): 2 s on 4 vCPUs (Intel Xeon).", "Together these used 9.2 vCPU-hours."]}}